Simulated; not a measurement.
{"guest": "Mg", "face": "ε-TaN(10-11)", "about": "Mg in place of Ta, from the face inwards. That bears on whether it gathers at the face of a growing film of TaN, or is buried in it. The face was cut from the crystal with a = 5.21, c = 2.91 Å, with N outermost.", "method": "Plane-wave PAW DFT in VASP 6.6.1, with its usual datasets at 450 eV. rev-vdW-DF2 made the structures, from the proposals of the learned potential PET-MAD. RPBE, BEEF-vdW and r²SCAN+rVV10 are single points on those, with all lengths scaled to each one's own lattice. The face is an ideal one, in a small cell with no other defect, and energies are electronic unless they say otherwise. The slab is Ta45N45, 11.6 Å thick with its lowest 33 atoms held, in a cell of 0.84 nm² by 25.2 Å. Its k-mesh is 2×2 shifted for structures and 4×4 shifted for energies, which are extrapolated from a Gaussian smearing of 0.2 eV, and have a dipole correction. The slab's runs have no spin, and each state was tested for a magnet from one start in rev-vdW-DF2. Against rev-vdW-DF2's, lengths are +0.8% in RPBE, +0.4% in BEEF-vdW, -0.2% in r²SCAN+rVV10. The guest is counted from solid Mg, and the atom that it replaces from solid Ta, which needn't be in equilibrium with this compound.", "search": "One Ta atom was replaced in each of 4 of its planes, which belong to 2 unlike sublattices. Energies are compared within each. At each site, PET-MAD relaxed 32 starts up to 1.5 Å off the site, and DFT the lowest one or two that stayed within 2.4 Å of it and left the other atoms on theirs. Any structure in which whole planes of the film had slid was set aside, even if lower, since these values are for the unfaulted film. The guest may be lower between the atoms, on top of the face, or where a neighbour has filled the site, none of which is sought here, and nor is any barrier.", "known_errors": ["Our check against measurements, mostly quoted ones, had only lone atoms in pure metals, with no halogen and only two on a lattice site. It added the interstitials' zero-point energies. For the deepest H's energy against the enthalpy of solution in the bulk, in 14 cases (H), rev-vdW-DF2 was off by a mean 0.11 eV (24% of their mean size), and by 21% in the changes between them, which met our mark. The first figure is 42% in RPBE, 52% in BEEF-vdW and 23% in r²SCAN+rVV10. For the face's state against the deepest, beside the enthalpy of segregation, in 15 cases (C, S, Si and H), rev-vdW-DF2 was off by a mean 0.29 eV (23% of their mean size), and by 56% in the changes between them, which missed our mark. The first figure is 25% in RPBE, 25% in BEEF-vdW and 30% in r²SCAN+rVV10. Those on a lattice site were off by 0.70 eV (50%) and 0.75 eV (79%), against measurements that we had marked beforehand as weak.", "In random samples, the differences between a case's states and tops moved by a mean 0.01 eV (1% of their mean size) and at most 0.10 eV, in 174 cases, with two more k-points each way in rev-vdW-DF2. Lone atoms' formation energies then moved by a mean 0.01 eV (1% of their mean size) and at most 0.14 eV, in 171 cases. The Bader charges' grid wasn't tested.", "Our DFT code, a second code with its own datasets, differed on the energies between states and tops by a mean 0.02 eV (1% of their mean size) and at most 0.14 eV, in 122 cases, and in r²SCAN+rVV10 by a mean 0.02 eV (1% of their mean size) and at most 0.15 eV, in 122 cases. It didn't repeat the formation energies.", "On lattice sites, a larger slab moved those differences in rev-vdW-DF2 by a mean 0.11 eV (13% of their mean size) and at most 0.53 eV, in 18 cases, and the formation energies by a mean 0.09 eV (5% of their mean size) and at most 0.59 eV, in 20 cases.", "Between the atoms, a larger slab moved those differences in rev-vdW-DF2 by a mean 0.08 eV (4% of their mean size) and at most 0.37 eV, in 9 cases, and the formation energies by a mean 0.05 eV (4% of their mean size) and at most 0.20 eV, in 9 cases.", "With three times the starts, on the same potential, 1 of 119 states and 1 of 15 tops were new or over 0.05 eV lower."], "sites": [{"site_under_the_outermost_atoms_Å": 0.6, "sublattice": "A", "the_guest_lies": "in the site", "formation_energy_eV": {"rev-vdW-DF2": -0.16, "RPBE": -0.08, "BEEF-vdW": -0.25, "r²SCAN+rVV10": -0.14, "range": "0.17 eV, 108% of their mean size", "signs": "agree"}, "energy_over_that_at_3.7_Å_eV": {"rev-vdW-DF2": -1.45, "RPBE": -1.23, "BEEF-vdW": -1.34, "r²SCAN+rVV10": -1.45, "range": "0.22 eV, 16% of their mean size", "signs": "agree"}, "in_rev-vdW-DF2": {"move_off_the_site_Å": 0.15, "height_over_the_clean_face's_outermost_atoms_Å": -0.46, "nearest_neighbours_Å": {"N": [2.06, 2.17, 2.18, 2.18], "Ta": [2.84, 2.98]}, "bader_charge_e": 1.59, "largest_move_of_a_film_atom_Å": 0.11, "it_and_its_neighbours_Å": "Mg 0.00 0.00 -0.46; N 0.23 2.00 0.00; N -0.67 0.79 -2.37; N 1.07 -1.41 -1.73; N -1.67 -1.34 -0.86; Ta -0.83 -1.29 -2.85; Ta -1.28 2.58 -1.23"}}, {"site_under_the_outermost_atoms_Å": 0.9, "sublattice": "B", "the_guest_lies": "in the site", "formation_energy_eV": {"rev-vdW-DF2": 0.77, "RPBE": 0.75, "BEEF-vdW": 0.66, "r²SCAN+rVV10": 0.87, "range": "0.21 eV, 28% of their mean size", "signs": "agree"}, "energy_over_that_at_3.3_Å_eV": {"rev-vdW-DF2": -1.13, "RPBE": -1.09, "BEEF-vdW": -1.16, "r²SCAN+rVV10": -1.17, "range": "0.08 eV, 7% of their mean size", "signs": "agree"}, "in_rev-vdW-DF2": {"move_off_the_site_Å": 0.17, "height_over_the_clean_face's_outermost_atoms_Å": -0.73, "nearest_neighbours_Å": {"N": [2.11, 2.13, 2.18], "Ta": [3.01, 3.06]}, "bader_charge_e": 1.59, "largest_move_of_a_film_atom_Å": 0.24, "it_and_its_neighbours_Å": "Mg 0.00 0.00 -0.73; N 1.87 -0.98 -0.75; N -1.84 -0.66 0.12; N 0.09 1.92 -1.75; Ta -0.83 -1.19 -3.36; Ta -1.80 -2.47 -0.55"}}, {"site_under_the_outermost_atoms_Å": 3.3, "sublattice": "B", "the_guest_lies": "in the site", "formation_energy_eV": {"rev-vdW-DF2": 1.91, "RPBE": 1.84, "BEEF-vdW": 1.81, "r²SCAN+rVV10": 2.05, "range": "0.24 eV, 13% of their mean size", "signs": "agree"}, "in_rev-vdW-DF2": {"move_off_the_site_Å": 0.05, "height_over_the_clean_face's_outermost_atoms_Å": -3.29, "nearest_neighbours_Å": {"N": [2.05, 2.06, 2.09], "Ta": [2.96, 3.01]}, "bader_charge_e": 1.58, "largest_move_of_a_film_atom_Å": 0.16, "it_and_its_neighbours_Å": "Mg 0.00 0.00 -3.29; N -0.03 1.80 -4.27; N 1.66 -1.21 -3.30; N -1.73 -0.69 -2.34; Ta 0.85 1.26 -0.75; Ta -0.95 -1.36 -5.81"}}, {"site_under_the_outermost_atoms_Å": 3.7, "sublattice": "A", "the_guest_lies": "in the site", "formation_energy_eV": {"rev-vdW-DF2": 1.28, "RPBE": 1.15, "BEEF-vdW": 1.08, "r²SCAN+rVV10": 1.32, "range": "0.24 eV, 20% of their mean size", "signs": "agree"}, "in_rev-vdW-DF2": {"move_off_the_site_Å": 0.01, "height_over_the_clean_face's_outermost_atoms_Å": -3.7, "nearest_neighbours_Å": {"N": [2.17, 2.17, 2.2, 2.21, 2.21, 2.21], "Ta": [2.91, 2.95, 2.98, 2.99, 3.0]}, "bader_charge_e": 1.63, "largest_move_of_a_film_atom_Å": 0.07, "it_and_its_neighbours_Å": "Mg 0.00 0.00 -3.70; N 0.74 2.00 -3.30; N 1.64 -0.45 -2.35; N -1.90 -0.93 -4.29; N 0.73 -1.77 -4.80; N -0.18 0.70 -5.78; N -0.99 0.35 -1.75; Ta -0.88 -1.30 -6.14; Ta 0.93 1.38 -1.26; Ta -2.84 0.41 -2.89; Ta 1.42 2.06 -5.33; Ta 1.44 -2.51 -2.91"}}], "run_times": ["rev-vdW-DF2 single points on a crystal at several volumes in VASP, 3 runs (1 to 6 atoms): 398 to 495 s each on 16 vCPUs (AMD EPYC).", "RPBE single points on a crystal at several volumes in VASP, 3 runs (1 to 6 atoms): 25 to 100 s each on 16 vCPUs (AMD EPYC).", "BEEF-vdW single points on a crystal at several volumes in VASP, 3 runs (1 to 6 atoms): 386 to 478 s each on 16 vCPUs (AMD EPYC).", "r²SCAN+rVV10 single points on a crystal at several volumes in VASP, 3 runs (1 to 6 atoms): 97 to 345 s each on 16 vCPUs (AMD EPYC, Intel Xeon).", "a search with the learned potential PET-MAD, 5 runs (90 atoms): 61 to 97 s each on 16 vCPUs (AMD EPYC).", "rev-vdW-DF2 relaxation of a slab in VASP, with the learned potential PET-MAD choosing the steps, 6 runs (90 atoms): 694 to 1,104 s each on 16 vCPUs (AMD EPYC, Intel Xeon).", "rev-vdW-DF2 single point on a slab in VASP, with Bader's charges by critic2, 5 runs (90 atoms): 739 to 1,385 s each on 16 vCPUs (AMD EPYC).", "RPBE, BEEF-vdW and r²SCAN+rVV10 single points on a slab in VASP, 5 runs (90 atoms): 4,041 to 8,477 s each on 16 vCPUs (AMD EPYC, Intel Xeon).", "rev-vdW-DF2 test for spin in VASP, 5 runs (90 atoms): 1,275 to 7,392 s each on 16 vCPUs (AMD EPYC, Intel Xeon)."]}